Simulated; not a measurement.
{"formula": "Ti2PdPt9", "space_group": "P4/mmm", "property": "orbital make-up of the electronic states", "method": {"name": "r²SCAN, with Löwdin's projections of the states", "program": "our DFT code", "known_error": "In our tests on 61 crystals, our DFT code and VASP agreed within 0.05 eV on a centre and 1 point on a share nine times in ten, but another choice of orbitals often changes a share by 10 to 60% of itself, and typically moves a centre by 0.1 eV, or by 0.3 for an early metal's d and 0.7 for a metal's p."}, "notes": ["Our DFT code projects the states on free atoms' orbitals, made orthogonal by Löwdin's method, and our own script averages over energy, so counts and shares are approximate.", "A shell's centre is the mean energy of the middle 80% of its filled states, over all its element's atoms, and its marks are the means around their 10% and 90% points. Its count includes its share of the bonds, so a formally empty shell has one too.", "Energies are from the Fermi level, and states are counted down to −12 eV, or −17 for Ti 3d. A shell may have gaps between its marks, so its centre is a mean and needn't be a level. Weight in a distant band can pull a mark far out, and the centre too.", "Densities of states are of both spins, and are converged to about 5%, except beside narrow peaks and in dips. Those at the Fermi level are averaged over about 0.1 eV, so beside a steep edge they take in its tail.", "The rest of the states lies in shells that aren't named, such as most elements' outer s, or in no orbital, as between the atoms. Most metals' empty p shells aren't projected on, so their neighbours' counts and shares take in part of that weight.", "These states are calculated without spin–orbit coupling, which would split Pt 5d."], "values": {"filled_shells": {"Ti 3d": {"electrons_per_atom": 2.7, "centre_eV": -3.08, "lower_mark_eV": -6.2, "upper_mark_eV": -0.6}, "Pd 4d": {"electrons_per_atom": 9.2, "centre_eV": -2.52, "lower_mark_eV": -5.3, "upper_mark_eV": -0.6}, "Pt 5d": {"electrons_per_atom": 8.9, "centre_eV": -3.68, "lower_mark_eV": -6.1, "upper_mark_eV": -1.1}}, "states_at_the_fermi_level_per_eV_per_atom": 0.76, "mean_states_per_eV_per_atom_in_ranges_from_the_fermi_level": {"−1.5 to 0 eV": 0.94, "−0.3 to 0 eV": 0.93, "0 to 0.3 eV": 0.63, "0 to 1.5 eV": 0.8}, "shares_at_the_fermi_level_percent": {"Pt 5d": 76, "Pd 4d": 9, "Ti 3d": 8, "the rest": 8}, "states_at_the_fermi_level_per_eV_per_atom_of_its_element": {"Ti 3d": 0.35, "Pd 4d": 0.79, "Pt 5d": 0.77}}, "structure": {"cell": {"a": 3.921, "c": 11.77}, "sites": [["Ti", "2g", 0, 0, 0.327], ["Pd", "1a", 0, 0, 0], ["Pt", "1c", 0.5, 0.5, 0], ["Pt", "2e", 0, 0.5, 0.5], ["Pt", "2h", 0.5, 0.5, 0.3364], ["Pt", "4i", 0, 0.5, 0.1731]], "relaxed_in": "r²SCAN", "starting_structure": "a calculated one from the Alexandria database"}, "ground_state": {"method": "r²SCAN", "program": "our DFT code", "energy_above_hull_meV_per_atom": 0, "magnetic_order": "none"}, "notes_on_the_results": {"notes": ["Within 1.5 eV of the Fermi level the density of states, per eV and atom and averaged over about 0.1 eV, is highest (1.66) at +1.20 eV. Within 1.5 eV of the Fermi level it is lowest (0.21) at +0.55 eV."]}, "run_times": {"this_property": ["Our DFT code, r²SCAN single point with density of states (12 atoms, 243 k-points, 1,734-point k-mesh for the density of states): 24 s on 16 vCPUs (AMD EPYC)."]}}